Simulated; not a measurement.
{"fragment": "CH3N(C)CH2CN(CH)CH3", "formula": "C6H9N2", "face": "Ni(111)", "about": "Part of a network of reactions for the thermal atomic layer deposition of Ni on itself. The slab was cut from the crystal at rev-vdW-DF2's lattice (a = 3.497 Å), and is 6.1 Å thick, with its lowest 50% of atoms held. It's a magnet in rev-vdW-DF2, with up to 0.7 μB on an atom, and the learned potentials that proposed its structures take no spin. In rev-vdW-DF2's tests of this slab with Cl, CO and an adatom, a finer k-mesh than the energies' moved an energy of adsorption by up to 0.01 eV (0.8%), a wider cell (where the site was the same) by 0.007 eV (0.4%), and more held layers by 0.01 eV (0.6%), where the percentages are of those energies' mean size. r²SCAN+rVV10 makes the clean slab a stronger magnet than rev-vdW-DF2 does (0.81 μB an atom against 0.65), and can stand apart on it: counted from CH₄ and H₂, it puts a C atom 0.48 eV higher, against at most 0.13 on the pure metals without spin.", "method": "Plane-wave PAW DFT. rev-vdW-DF2 made the structures and vibrations, from starts that learned potentials proposed, and r²SCAN+rVV10, optB88-vdW and RPBE are single points on those structures. optB88-vdW is close kin to rev-vdW-DF2, so their agreement shows little, and RPBE has no dispersion, so it binds large fragments too weakly. A star marks what is adsorbed. Each fragment is alone in its cell on a clean face, where a film that grows is crowded and rough. Energies are electronic, with no zero-point energy unless they say so. The slab is Ni64, with its lowest 32 atoms held, in a cell of 0.85 nm² by 22.5 Å, with a dipole correction. Its k-mesh is 2×2 shifted for structures and 3×3 shifted for energies, which are extrapolated from a Gaussian smearing of 0.2 eV. Each energy had a search for lower electronic states. rev-vdW-DF2's also tested for a magnet, and the other methods have spin only where it found one. Free molecules and solids were relaxed in rev-vdW-DF2 too, in cells and meshes of their own, and each method has one cutoff for them and the slab. Atoms count as bonded within 1.22 times the sum of their covalent radii plus 0.1 Å, and hollows of different stacking aren't told apart. Wavenumbers are with the slab held still, so by the reduced mass the stretch of a bond to one of its atoms is too low, by up to about half where that atom is much the lighter.", "search": "The learned potential PET-MAD relaxed 112 starts, which were made by docking it at random sites. It then tried 96 changes to the lowest. Another learned potential relaxed 144 more starts. DFT relaxed 5 of the proposed structures.", "known_errors": ["Against 9 binding energies of H, O and small molecules on Ru, Rh and Ir, derived from measurements, the mean absolute error was 0.33 eV (29% of the mean size) in rev-vdW-DF2, 0.49 (43%) in r²SCAN+rVV10, 0.33 (29%) in optB88-vdW and 0.29 (25%) in RPBE. In rev-vdW-DF2, all of them were too strong. RPBE's error is mostly that of NH₃ and two alkanes, which it binds too weakly or not at all. In rev-vdW-DF2, 7 differences between them of over 0.2 eV (0.61 on average) were 25% off, and 100% had the right sign. So rev-vdW-DF2 missed our pass mark (0.2 eV and 25%, with differences under 50% off and 85% right in sign). Trends between faces are barely tested. No measured case had a halogen, a precursor or a large ligand, or was on Mo or a compound.", "A random 75 early fragments were searched again, about three times as hard and from another seed. In rev-vdW-DF2 that found a state over 0.1 eV lower (3% of a mean formation energy) in 6 of them, by at most 0.8 eV. The larger ones among them had had about 50 to 65 starts on PET-MAD, where later ones have 112."], "first_starts_that_became_something_else_on_PET-MAD": {"CH3N(CH)CCH2* + CH3NC*": 8, "cyclo[C(N(CH)(CH3))CH2N(CH3)C]*": 5, "cyclo[CCH2N(CH3)CCHN(CH3)]*": 2, "CH3N(CH)CH2CN(C)CH3*": 1, "others": 1}, "formation_energy_eV": {"reaction": "6 CH4(g) + 2 NH3(g) → CH3N(C)CH2CN(CH)CH3* + 10.5 H2(g)", "rev-vdW-DF2": 6.76, "r²SCAN+rVV10": 7.81, "optB88-vdW": 6.82, "RPBE": 9.92, "range": "3.16 eV, 40% of their mean size (1.05 eV without RPBE)", "signs": "agree"}, "in_rev-vdW-DF2": {"bonded": "C to 3 Ni (×2); C to 2 Ni; N to 1 Ni", "bonds_to_the_slab_Å": {"C1–Ni(s)": [1.8, 1.87, 1.9], "C10–Ni(s)": [1.9, 2.05], "N11–Ni(s)": [2.12], "C12–Ni(s)": [1.86, 2.07, 2.08]}, "own_bonds_Å": {"C1–N2": 1.34, "N2–C3": 1.45, "N2–C7": 1.45, "C7–C10": 1.53, "C10–N11": 1.44, "N11–C12": 1.41, "N11–C14": 1.48}, "bader_charge_e": -0.71, "bader_charges_e": {"C1": 0.1, "N2": -1.11, "C3": 0.34, "C7": 0.35, "C10": 0.08, "N11": -1.05, "C12": 0.02, "C14": 0.29}, "work_function_eV": {"clean": 5.33, "with_it": 3.43}, "d_band_centre_of_the_bonded_atoms_when_clean_eV": -1.46, "moment_of_the_cell_μB": {"clean": 41.45, "with_it": 37.97}, "largest_move_of_a_slab_atom_Å": 0.24, "wavenumbers_cm-1": "75 89 104 126 156 199 220 231 261 273 312 320 359 370 414 461 575 597 621 664 794 890 935 962 1017 1072 1074 1079 1088 1162 1193 1203 1254 1266 1368 1387 1395 1420 1423 1432 1439 1481 2820 2870 2909 2926 2934 2972 3008 3029 3039", "poses_and_their_eV_above_it_on_the_structures_mesh": [["C to 3 Ni (×2); C to 2 Ni; N to 1 Ni", 0.0], ["C to 3 Ni (×2); C to 2 Ni; N to 1 Ni", 0.02], ["C to 3 Ni; C to 2 Ni (×2)", 0.04], ["C to 3 Ni (×2); C to 2 Ni; N to 1 Ni", 0.07]], "structure_Å": "C1 0.00 0.00 1.24; N2 0.24 -0.37 2.51; C3 -0.78 -0.91 3.39; H4 -0.76 -2.02 3.38; H5 -1.76 -0.57 3.03; H6 -0.62 -0.55 4.41; C7 1.64 -0.58 2.84; H8 1.80 -1.63 3.15; H9 1.90 0.05 3.71; C10 2.53 -0.28 1.63; N11 3.80 0.25 2.04; C12 5.00 -0.15 1.42; H13 5.86 0.14 2.07; C14 3.89 1.26 3.12; H15 4.75 1.92 2.89; H16 4.03 0.78 4.10; H17 2.98 1.88 3.11; Ni(s) 0.07 -1.44 0.00; Ni(s) -1.17 0.75 0.08; Ni(s) 1.41 0.70 0.22; Ni(s) 2.59 -1.44 0.11; Ni(s) 3.85 0.84 0.01; Ni(s) 5.07 -1.44 0.08; Ni(s) 6.29 0.75 0.05"}, "run_times": ["a search for a fragment's poses with the learned potential PET-MAD (81 atoms): 1,107 s on 16 vCPUs (Intel Xeon).", "relaxations with a learned potential, and not DFT (81 atoms): 34 s on one shared H100.", "rev-vdW-DF2 relaxation of a slab, 6 runs (64 to 81 atoms): 78 to 750 s each on 16 vCPUs (AMD EPYC, Intel Xeon).", "rev-vdW-DF2 single point on a slab, with a search for lower electronic states, 3 runs (64 to 81 atoms): 125 to 168 s each on 16 vCPUs (AMD EPYC, Intel Xeon).", "r²SCAN+rVV10 single point on a slab, with a search for lower electronic states, 2 runs (64 to 81 atoms): 529 to 550 s each on 16 vCPUs (AMD EPYC, Intel Xeon).", "optB88-vdW single point on a slab, with a search for lower electronic states, 2 runs (64 to 81 atoms): 147 to 158 s each on 16 vCPUs (AMD EPYC).", "RPBE single point on a slab, with a search for lower electronic states, 2 runs (64 to 81 atoms): 191 to 316 s each on 16 vCPUs (Intel Xeon).", "rev-vdW-DF2 force constants of an adsorbate by finite differences in the DFT code, 3 runs (81 atoms): 652 to 1,435 s each on 16 vCPUs (AMD EPYC)."]}